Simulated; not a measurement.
{"property": "hyperfine couplings of a paramagnetic defect, as ESR and ENDOR would see them", "host": "4H-SiC", "formula": "SiC", "defect": "a vacancy of Si next to an interstitial H", "symbol": "v_Si–H_i", "charge": 0, "spin_S": "3/2", "lies_on": "the hexagonal site of Si", "method": "Every coupling is calculated by DFT, and not measured, in the plane-wave PAW program VASP 6.6.1 (a patched build), with the tensors as in Szász, Hornos, Marsman and Gali (Phys. Rev. B 88, 075202). Each is under its method's name: the screened hybrid HSE06; DD-PBE0, an unscreened hybrid with a share of 1/ε∞ = 0.151 of exact exchange (with ε∞ from r²SCAN in our DFT code); the meta-GGA r²SCAN; or the GGA PBEsol. With less exact exchange a trapped carrier tends to spread further. The cell has 160 sites, on r²SCAN's lattice from our DFT code, with the Γ point alone, a cutoff of 400 eV and the PAW files C, H and Si_GW. The starting structure and the spin came from an earlier search over sites, shapes and spins, in r²SCAN and HSE06 in our DFT code. HSE06 relaxed it at that spin, aiming at forces under 0.05 eV/Å. Each method was then made self-consistent at that one structure and spin, from HSE06's orbitals. To show the one k-point's error, which is probably smaller in the hybrids, PBEsol was also run on a 2×2×2 Monkhorst–Pack mesh. The contact term includes VASP's perturbative term for the core's polarisation at C, which VASP finds with a GGA's potential in every method. It leaves out the frozen core's polarisation at Si. The calculation is scalar-relativistic, with no spin–orbit coupling, and so has no g shift and no orbital term. It has no vibrations either. Nuclear spins, moments and abundances are from EasySpin's table, after Stone (IAEA INDC(NDS)-0658 and 0650).", "lab_check": "For nuclei other than transition-metal guests' own, the method passed its check against 73 measured couplings of 45 centres: HSE06's median error in a coupling's size was 7%, with 65 within 30%. DD-PBE0's was 7%, r²SCAN's 10% and PBEsol's 19%. HSE06's median error in 16 measured quadrupole couplings' sizes was 8%, and 58 of 71 centres had the point group of their source's model. Signs weren't checked, and many of the measured values were read from abstracts or from others' tables. Another 8 measured centres have no finished calculation.", "known_error": "In tests in HSE06 on a few centres, the largest coupling of the atom with the most spin changed by up to 7% in a cell twice as large (5 centres, in SiC, AlN, Si₃N₄ and HfO₂), by up to 3% with a higher cutoff and finer grids (9 centres), and by under 1% when relaxed further (10). In the first two of those tests, weaker couplings changed by up to 11% and 6%. All of those were at the Γ point. For five more centres in smaller cells of InGaZnO₄, In₂O₃ and ZnO, three of them at a mean-value point, the higher cutoff and finer grids changed none by over 4%. In narrower gaps the spin reaches further, and the errors are larger: for Se⁺ in Si, in PBEsol, 512 sites on a mesh changed the nearest Si's coupling by about 20%, and a weaker one by over a factor of two. Each PAW file was tested on a few small radicals or free ions, against all-electron X2C in PySCF in the same functional, with the coupling's operator by our own code. Each isotope below has VASP's error in a for the worst test with s-like spin, and for the worst with pure p or d spin, whose a comes from polarisation alone, where there was such a test. Those errors are percentages of the all-electron HSE06 value, and a positive one lies on the side away from zero. With p or d spin, much of r²SCAN's and PBEsol's difference from HSE06 in a is this error in the core's treatment, so b and the atoms' spins compare the functionals more fairly. The field gradients weren't tested in that way. Quadrupole couplings of B, Zn, Ga, Ge and In may be somewhat off. Searching 61 defects again, with three times the random moves, found a lower state at 7 of their 183 stable charges (4%).", "definitions": "Couplings are for H = S·A·I, with the state's whole spin S, and include the sign of the isotope's magnetic moment. The isotropic part a is the contact term. The axial part b is half of the dipolar principal value of largest size, so an axial tensor has a + 2b along its axis and a − b across it. At g = 2, 28.0 MHz splits a line by 1 mT. Vzz is the electric field gradient's principal value of largest size, and η is |Vxx − Vyy|/|Vzz|. In the methods other than HSE06, b and Vzz are from the principal values whose axes lie nearest to HSE06's. An atom's spin is the net spin, in electrons, of all the space that is nearer to it than to any other atom, so a vacancy's is shared among its neighbours. The parts by angular momentum are those within its PAW sphere, which misses much of a diffuse orbital and can take in some of a neighbour's. Places are in Å from the defect's middle. They and the axes are in the Cartesian frame of the primitive cell below. A small v is a vacancy.", "notes": ["The search's lowest state has opposed spins, whose couplings one determinant can't give, so the state with those spins parallel is given by our choice.", "Another state, with Sz = 1/2, was relaxed too, and in HSE06 lies 0.19 eV below this one, so this isn't HSE06's ground state. That one has opposed spins, and so is a mixture of spin states, whose own energies usually lie further apart."], "structure_in_HSE06": {"in_words": "One H lies between the sites, with 1 C at 1.11 Å. A 4-fold site of Si is empty, 0.86 Å from the H.", "atoms_as_element_x_y_z_spin": ["H 0.00 0.00 0.43 0.10", "C 0.00 0.00 1.54 0.04", "C 0.00 -2.00 -1.14 0.74", "C -1.73 1.00 -1.14 0.74", "C 1.73 1.00 -1.14 0.74", "Si -1.55 0.89 2.09 0.00", "Si 0.00 -1.79 2.09 0.00", "Si 1.55 0.89 2.09 0.00"]}, "spin_on_all_atoms_by_element": {"HSE06": {"C": 2.75, "H": 0.1, "Si": 0.15}, "DD-PBE0": {"C": 2.74, "H": 0.1, "Si": 0.17}, "r²SCAN": {"C": 2.79, "H": 0.09, "Si": 0.12}, "PBEsol": {"C": 2.69, "H": 0.09, "Si": 0.22}, "PBEsol on the mesh": {"C": 2.68, "H": 0.1, "Si": 0.23}}, "isotopes": {"¹H": {"I": "1/2", "γ/2π_MHz/T": 42.577, "natural_abundance_percent": 99.9885, "tests_on_radicals": {"with s-like spin": {"all_electron_a_in_HSE06_MHz": 1440, "VASP's_error_percent": {"HSE06": 0, "r²SCAN": 1, "PBEsol": 0}}}}, "¹³C": {"I": "1/2", "γ/2π_MHz/T": 10.708, "natural_abundance_percent": 1.07, "tests_on_radicals": {"with s-like spin": {"all_electron_a_in_HSE06_MHz": 288, "VASP's_error_percent": {"HSE06": 1, "r²SCAN": 9, "PBEsol": 5}}, "with pure p spin": {"all_electron_a_in_HSE06_MHz": 83.2, "VASP's_error_percent": {"HSE06": 5, "r²SCAN": 40, "PBEsol": 19}}, "VASP's_error_in_b_in_HSE06_percent": 3}}, "²⁹Si": {"I": "1/2", "γ/2π_MHz/T": -8.465, "natural_abundance_percent": 4.6832, "tests_on_radicals": {"with s-like spin": {"all_electron_a_in_HSE06_MHz": -416, "VASP's_error_percent": {"HSE06": 1, "r²SCAN": -5, "PBEsol": 2}}, "with pure p spin": {"all_electron_a_in_HSE06_MHz": -145, "VASP's_error_percent": {"HSE06": 3, "r²SCAN": -15, "PBEsol": 8}}, "VASP's_error_in_b_in_HSE06_percent": -1}}}, "about_the_shells": "No symmetry was imposed on the runs. The approximate point group has those of the crystal's operations that keep the nearby atoms within 0.07 Å (0.2 Å in a flexible network, if its bonds match), and the main spins and their couplings within 15%, in HSE06 or on a mesh if one was run. Spins and tensors are averaged over it, since the supercell and its k-point often have less symmetry than the defect. Where they split like nuclei by more than that, the group found is too low. A shell is the nuclei of one element that lie about as far from the defect's middle and whose principal values match within about 5% of the largest, by symmetry or by chance. Its values are their mean, and its place, neighbours and axis are those of one of them. Only the defect's own atoms, those with the most spin and the most strongly coupled are given, and none that lies nearly as close to the defect's image in the next cell. The values are for one frozen structure, whose spin can be gathered on fewer atoms than ESR finds. A real centre that hops or tunnels between like distortions shows their average, and one on another of the host's sites may differ.", "approximate_point_group": "C3v", "shells": [{"nucleus": "¹H", "count": 1, "role": "the defect's own", "place_Å": "0.00 0.00 0.43", "from_the_nearest_atom_with_the_most_spin_Å": 2.54, "neighbours": "1 C at 1.11 Å", "spin_on_each_atom": {"HSE06": 0.097, "DD-PBE0": 0.095, "r²SCAN": 0.089, "PBEsol": 0.092, "PBEsol on the mesh": 0.096}, "spin_in_its_sphere_in_HSE06": {"s": 0.003, "p": 0.004}, "isotropic_a_MHz": {"HSE06": 3.19, "DD-PBE0": 4.01, "r²SCAN": 4.62, "PBEsol": 6.48, "PBEsol on the mesh": 6.11}, "axial_b_MHz": {"HSE06": 2.72, "DD-PBE0": 2.68, "r²SCAN": 2.85, "PBEsol": 2.43, "PBEsol on the mesh": 2.51}, "principal_values_in_HSE06_MHz": [8.63, 0.46, 0.46], "axis_of_b_in_HSE06": "0.00 0.00 1.00"}, {"nucleus": "¹³C", "count": 3, "role": "the one with the most spin in HSE06", "place_Å": "0.00 -2.00 -1.14", "neighbours": "3 Si at 1.84 to 1.85 Å", "spin_on_each_atom": {"HSE06": 0.737, "DD-PBE0": 0.717, "r²SCAN": 0.73, "PBEsol": 0.647, "PBEsol on the mesh": 0.657}, "spin_in_its_sphere_in_HSE06": {"s": 0.026, "p": 0.365}, "isotropic_a_MHz": {"HSE06": 32.9, "DD-PBE0": 30.3, "r²SCAN": 50.5, "PBEsol": 25.7, "PBEsol on the mesh": 26.6}, "core's_part_of_a_in_HSE06_MHz": -24.7, "axial_b_MHz": {"HSE06": 21.4, "DD-PBE0": 21.0, "r²SCAN": 21.7, "PBEsol": 18.6, "PBEsol on the mesh": 19.0}, "principal_values_in_HSE06_MHz": [75.8, 11.6, 11.4], "axis_of_b_in_HSE06": "0.00 0.94 0.33"}, {"nucleus": "²⁹Si", "count": 6, "place_Å": "3.10 -0.01 -0.42", "from_the_nearest_atom_with_the_most_spin_Å": 1.84, "neighbours": "4 C at 1.84 to 1.89 Å", "spin_on_each_atom": {"HSE06": 0.01, "DD-PBE0": 0.011, "r²SCAN": 0.006, "PBEsol": 0.015, "PBEsol on the mesh": 0.015}, "spin_in_its_sphere_in_HSE06": {"s": -0.004, "p": -0.009, "d": 0.012}, "isotropic_a_MHz": {"HSE06": 10.9, "DD-PBE0": 9.92, "r²SCAN": 10.9, "PBEsol": 8.09, "PBEsol on the mesh": 7.78}, "axial_b_MHz": {"HSE06": 0.18, "DD-PBE0": 0.15, "r²SCAN": 0.15, "PBEsol": 0.04, "PBEsol on the mesh": 0.02}, "principal_values_in_HSE06_MHz": [11.2, 10.8, 10.6], "axis_of_b_in_HSE06": "0.85 0.30 -0.43"}, {"nucleus": "²⁹Si", "count": 3, "place_Å": "0.00 -1.78 -2.97", "from_the_nearest_atom_with_the_most_spin_Å": 1.85, "neighbours": "4 C at 1.85 to 1.89 Å", "spin_on_each_atom": {"HSE06": 0.009, "DD-PBE0": 0.01, "r²SCAN": 0.005, "PBEsol": 0.014, "PBEsol on the mesh": 0.013}, "spin_in_its_sphere_in_HSE06": {"s": -0.004, "p": -0.008, "d": 0.011}, "isotropic_a_MHz": {"HSE06": 10.6, "DD-PBE0": 9.71, "r²SCAN": 10.6, "PBEsol": 8.02, "PBEsol on the mesh": 8.1}, "axial_b_MHz": {"HSE06": 0.13, "DD-PBE0": 0.11, "r²SCAN": 0.11, "PBEsol": 0.07, "PBEsol on the mesh": 0.05}, "principal_values_in_HSE06_MHz": [10.8, 10.5, 10.4], "axis_of_b_in_HSE06": "0.00 0.95 0.31"}, {"nucleus": "¹³C", "count": 1, "place_Å": "0.00 0.00 1.54", "from_the_nearest_atom_with_the_most_spin_Å": 3.34, "neighbours": "1 H at 1.11 Å and 3 Si at 1.87 Å", "spin_on_each_atom": {"HSE06": 0.04, "DD-PBE0": 0.041, "r²SCAN": 0.045, "PBEsol": 0.044, "PBEsol on the mesh": 0.044}, "spin_in_its_sphere_in_HSE06": {"s": 0.004, "p": 0.03}, "isotropic_a_MHz": {"HSE06": 6.99, "DD-PBE0": 6.43, "r²SCAN": 7.51, "PBEsol": 4.69, "PBEsol on the mesh": 5.63}, "core's_part_of_a_in_HSE06_MHz": -1.96, "axial_b_MHz": {"HSE06": 1.64, "DD-PBE0": 1.65, "r²SCAN": 1.81, "PBEsol": 1.59, "PBEsol on the mesh": 1.57}, "principal_values_in_HSE06_MHz": [10.3, 5.34, 5.34], "axis_of_b_in_HSE06": "0.00 0.00 1.00"}, {"nucleus": "¹³C", "count": 6, "place_Å": "-4.63 0.89 -1.06", "from_the_nearest_atom_with_the_most_spin_Å": 2.91, "neighbours": "4 Si at 1.88 to 1.89 Å", "spin_on_each_atom": {"HSE06": 0.044, "DD-PBE0": 0.046, "r²SCAN": 0.047, "PBEsol": 0.052, "PBEsol on the mesh": 0.052}, "spin_in_its_sphere_in_HSE06": {"s": 0.003, "p": 0.025}, "isotropic_a_MHz": {"HSE06": 6.25, "DD-PBE0": 5.92, "r²SCAN": 7.22, "PBEsol": 5.2, "PBEsol on the mesh": 5.89}, "core's_part_of_a_in_HSE06_MHz": -1.62, "axial_b_MHz": {"HSE06": 1.66, "DD-PBE0": 1.73, "r²SCAN": 1.78, "PBEsol": 1.84, "PBEsol on the mesh": 1.83}, "principal_values_in_HSE06_MHz": [9.57, 4.65, 4.53], "axis_of_b_in_HSE06": "0.97 -0.21 0.15"}, {"nucleus": "¹³C", "count": 3, "place_Å": "0.00 -3.56 -3.59", "from_the_nearest_atom_with_the_most_spin_Å": 2.91, "neighbours": "4 Si at 1.88 to 1.89 Å", "spin_on_each_atom": {"HSE06": 0.042, "DD-PBE0": 0.044, "r²SCAN": 0.045, "PBEsol": 0.051, "PBEsol on the mesh": 0.05}, "spin_in_its_sphere_in_HSE06": {"s": 0.003, "p": 0.024}, "isotropic_a_MHz": {"HSE06": 5.67, "DD-PBE0": 5.33, "r²SCAN": 6.56, "PBEsol": 4.62, "PBEsol on the mesh": 4.67}, "core's_part_of_a_in_HSE06_MHz": -1.53, "axial_b_MHz": {"HSE06": 1.59, "DD-PBE0": 1.66, "r²SCAN": 1.73, "PBEsol": 1.82, "PBEsol on the mesh": 1.78}, "principal_values_in_HSE06_MHz": [8.85, 4.12, 4.03], "axis_of_b_in_HSE06": "0.00 0.77 0.63"}, {"nucleus": "²⁹Si", "count": 3, "place_Å": "-3.08 1.78 -5.48", "from_the_nearest_atom_with_the_most_spin_Å": 4.61, "neighbours": "4 C at 1.88 to 1.89 Å", "spin_on_each_atom": {"HSE06": 0.007, "DD-PBE0": 0.007, "r²SCAN": 0.007, "PBEsol": 0.008, "PBEsol on the mesh": 0.008}, "spin_in_its_sphere_in_HSE06": {"s": 0.001, "p": 0.003, "d": 0.001}, "isotropic_a_MHz": {"HSE06": -1.84, "DD-PBE0": -1.84, "r²SCAN": -2.09, "PBEsol": -1.69, "PBEsol on the mesh": -2.01}, "axial_b_MHz": {"HSE06": -0.45, "DD-PBE0": -0.47, "r²SCAN": -0.49, "PBEsol": -0.53, "PBEsol on the mesh": -0.5}, "principal_values_in_HSE06_MHz": [-2.74, -1.43, -1.35], "axis_of_b_in_HSE06": "-0.04 0.02 1.00"}], "zero_field_splitting": {"about": "It's for H = D(Sz² − S(S+1)/3) + E(Sx² − Sy²), and has only the electrons' magnetic dipole interaction, in one spin-polarised determinant. That leaves out spin–orbit coupling, which matters beside heavier atoms, or where two spins share one atom or a diatomic. It isn't corrected for spin contamination, which can change it by tens of per cent. A D or an E under about 150 MHz can be wholly the supercell's, and where E is near D/3, D's sign means little. Unless symmetry makes it zero, a small E beside a large D is rough, and is given only as a bound. It missed its check against 8 measured centres in diamond, SiC and h-BN: HSE06's median error in D's size was 42%, with 6 too large, and PBEsol's was 23%.", "D_MHz": {"HSE06": 1396, "DD-PBE0": 1310, "r²SCAN": 1433, "PBEsol": 1069}, "size_of_E_MHz": {"HSE06": 0, "DD-PBE0": 0, "r²SCAN": 0, "PBEsol": 0}, "axis_in_HSE06": "0.00 0.00 1.00"}, "agreement_between_methods": {"about": "Each is against HSE06. The overlap is 1 − Σ|s − s′|/Σ(|s| + |s′|) over all atoms, and is 1 where their spins are the same. The counts and the mean are over the shells above that have a principal value of 5 MHz or more in HSE06, and the mean is of the changes' sizes, in the principal value whose axis lies nearest to that of HSE06's largest.", "DD-PBE0": {"overlap_of_the_atoms'_spins": 0.98, "shells_with_the_same_sign_of_a": "7 of 7", "same_strongest_shell": true, "mean_change_in_the_largest_principal_value_percent": 6}, "r²SCAN": {"overlap_of_the_atoms'_spins": 0.98, "shells_with_the_same_sign_of_a": "7 of 7", "same_strongest_shell": true, "mean_change_in_the_largest_principal_value_percent": 11}, "PBEsol": {"overlap_of_the_atoms'_spins": 0.91, "shells_with_the_same_sign_of_a": "7 of 7", "same_strongest_shell": true, "mean_change_in_the_largest_principal_value_percent": 20}}, "host_crystal": {"space_group": "P6_3mc", "primitive_cell_Å": ["3.0779 0.0000 0.0000", "-1.5390 2.6655 0.0000", "0.0000 0.0000 10.0772"], "supercell_matrix": [[0, 4, 0], [2, -1, -1], [-5, -2, 0]], "nearest_image_Å": 12.3}, "run_times": ["a rough start in PBEsol or PBEsol+U, an HSE06 relaxation, and the couplings in HSE06 and then in the three other methods, and in PBEsol on a mesh, in VASP (160 atoms): 3,898 s on 16 vCPUs (AMD EPYC).", "a rough start in PBEsol or PBEsol+U and an HSE06 relaxation of the other state, in VASP (160 atoms): 1,281 s on 16 vCPUs (Intel Xeon)."]}